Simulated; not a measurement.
{"formula": "Na3Sc2InSe6", "space_group": "C2/m", "property": "spin–orbit splittings at the band edges", "method": {"name": "r²SCAN with spin–orbit coupling", "program": "dft", "known_error": "In our tests on 11 semiconductors with no atom heavier than tellurium, r²SCAN's split-off energies were typically 5% under the measured ones (in Carrier and Wei, arXiv:cond-mat/0403409), while its gaps are usually too narrow, and its spin splittings have had only one test against measurement (Sakano et al., arXiv:1205.3005)."}, "notes": ["The bands, and so the gap, were made self-consistent with spin–orbit coupling, with no atom moved.", "The crystal has an inversion, which with time reversal keeps every level twofold, so no band's spins are split.", "Coordinates of k are in the reciprocal axes of the conventional cell.", "The remaining notes are on the crystal's structure and ground state.", "The gap in r²SCAN is typically 20 to 30% too narrow, by our tests."], "caution": "Some of these results are doubtful; see the notes after them.", "values": {"r²SCAN_gap_without_the_coupling_eV": 1.51, "r²SCAN_gap_with_the_coupling_eV": 1.38, "valence_top_at": "Γ", "conduction_bottom_at": "near k = (0.33, 1, −0.38)", "valence_spin_splitting_meV": 0, "valence_spin_splitting_coefficient_α_eV_Å": 0, "conduction_spin_splitting_meV": 0, "conduction_spin_splitting_coefficient_α_eV_Å": 0}, "structure": {"cell": {"a": 6.85, "b": 11.864, "c": 7.276, "beta": 108.28}, "sites": [["Na", "2a", 0, 0, 0], ["Na", "4g", 0, 0.3354, 0], ["Sc", "4h", 0, 0.167, 0.5], ["In", "2d", 0, 0.5, 0.5], ["Se", "4i", 0.2362, 0, 0.7207], ["Se", "8j", 0.2424, 0.3314, 0.7211]], "relaxed_in": "r²SCAN", "starting_structure": "a calculated one from the Alexandria database"}, "ground_state": {"method": "r²SCAN", "program": "dft", "energy_above_hull_meV_per_atom": 16, "magnetic_order": "none"}, "notes_on_the_results": {"notes": ["Without the coupling, the valence edge at Γ has three levels within 303 meV. With it, the second pair of levels there lies 156 meV lower than the first, and the third 571 meV lower. The closest fit to one threefold level has a split-off energy of 411 meV. That doesn't count as a value, since levels so far apart may be unrelated, and fit by chance.", "Without the coupling, the conduction edge isn't a threefold level that lies clear of the other bands, so it gets no split-off energy."]}, "run_times": {"this_property": ["r²SCAN+SOC single point with band energies (12 atoms, 32 k-points, with a search for the band edges over many further k-points): 19 s on 16 vCPUs (Intel Xeon)."]}}